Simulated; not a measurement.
{"formula": "Eu2YbCoC4", "space_group": "C2/m", "property": "orbital make-up of the electronic states", "method": {"name": "r²SCAN, with Löwdin's projections of the states", "program": "our DFT code", "known_error": "In our tests on 61 crystals, our DFT code and VASP agreed within 0.05 eV on a centre and 1 point on a share nine times in ten, but another choice of orbitals often changes a share by 10 to 60% of itself, and typically moves a centre by 0.1 eV, or by 0.3 for an early metal's d and 0.7 for a metal's p."}, "notes": ["Our DFT code projects the states on free atoms' orbitals, made orthogonal by Löwdin's method, and our own script averages over energy, so counts and shares are approximate.", "A shell's centre is the mean energy of the middle 80% of its filled states, over all its element's atoms, and its marks are the means around their 10% and 90% points. Its count includes its share of the bonds, so a formally empty shell has one too.", "Energies are from the Fermi level, and states are counted down to −12 eV, or −17 for Eu 5d, Yb 5d and C 2p. A shell may have gaps between its marks, so its centre is a mean and needn't be a level. Weight in a distant band can pull a mark far out, and the centre too.", "Densities of states are of both spins, and are converged to about 5%, except beside narrow peaks and in dips. Those at the Fermi level are averaged over about 0.1 eV, so beside a steep edge they take in its tail.", "The rest of the states lies in shells that aren't named, such as most elements' outer s, or in no orbital, as between the atoms. Most metals' empty p shells aren't projected on, so their neighbours' counts and shares take in part of that weight.", "The d shells of Eu and Yb are wide enough to take in part of the neighbours' states, so their weight in the filled states and at the Fermi level can be too high.", "These states are calculated without spin–orbit coupling, which would split Eu 4f and Yb 4f.", "The remaining notes are on the crystal's structure and ground state.", "r²SCAN can give a metal moments that are too large, or that the real one lacks, and can choose the wrong order."], "caution": "The crystal's structure or ground state is in some doubt; see the notes after the results.", "structure": {"cell": {"a": 16.503, "b": 3.638, "c": 4.235, "beta": 97.74}, "sites": [["Eu", "4i", 0.1744, 0, 0.7182], ["Yb", "2a", 0, 0, 0], ["Co", "2d", 0, 0.5, 0.5], ["C", "4i", 0.3329, 0, 0.7702], ["C", "4i", 0.4057, 0, 0.6775]], "relaxed_in": "r²SCAN", "starting_structure": "a calculated one from the Open Quantum Materials Database"}, "values": {"filled_shells": {"Eu 5d": {"electrons_per_atom": 1.5, "centre_eV": -3.4, "lower_mark_eV": -10.2, "upper_mark_eV": -0.4}, "Eu 4f": {"electrons_per_atom": 6.8, "centre_eV": -0.38, "lower_mark_eV": -0.6, "upper_mark_eV": -0.2}, "Yb 5d": {"electrons_per_atom": 1.7, "centre_eV": -3.3, "lower_mark_eV": -10.1, "upper_mark_eV": -0.6}, "Yb 4f": {"electrons_per_atom": 13.6, "centre_eV": -0.62, "lower_mark_eV": -1.1, "upper_mark_eV": -0.3}, "Co 3d": {"electrons_per_atom": 7.8, "centre_eV": -1.98, "lower_mark_eV": -4.2, "upper_mark_eV": -1.0}, "C 2p": {"electrons_per_atom": 3.1, "centre_eV": -4.78, "lower_mark_eV": -9.8, "upper_mark_eV": -2.0}}, "states_at_the_fermi_level_per_eV_per_atom": 0.58, "mean_states_per_eV_per_atom_in_ranges_from_the_fermi_level": {"−1.5 to 0 eV": 2.57, "−0.3 to 0 eV": 2.26, "0 to 0.3 eV": 0.46, "0 to 1.5 eV": 0.38}, "shares_at_the_fermi_level_percent": {"Eu 4f": 28, "Yb 4f": 27, "Eu 5d": 14, "C 2p": 11, "Co 3d": 10, "Yb 5d": 6, "the rest": 4}, "states_at_the_fermi_level_per_eV_per_atom_of_its_element": {"Eu 5d": 0.33, "Eu 4f": 0.66, "Yb 5d": 0.27, "Yb 4f": 1.27, "Co 3d": 0.46, "C 2p": 0.12}}, "ground_state": {"method": "r²SCAN", "program": "our DFT code", "energy_above_hull_meV_per_atom": 42, "magnetic_order": "antiferromagnetic", "kind_of_order_is_decided_in_this_method": false}, "notes_on_the_results": {"notes": ["Within 1.5 eV of the Fermi level the density of states, per eV and atom and averaged over about 0.1 eV, is highest (6.84) at −0.35 eV. It stays above half of that from −0.68 to −0.23 eV. Within 1.5 eV of the Fermi level it is lowest (0.30) at +0.65 eV.", "The remaining notes are on the crystal's structure and ground state.", "r²SCAN puts Eu's filled 4f levels too high, which narrows the gap of a compound of divalent Eu or closes it, and its volume can be 5% too small. It also binds trivalent Eu too weakly, by about 0.6 eV for each Eu atom beyond its usual error, in our test against measurement. r²SCAN binds trivalent Yb too weakly, by about 0.6 eV for each Yb atom beyond its usual error, and divalent YbCl₂ by 0.4, in our tests against measurement. It also puts Yb's filled 4f levels too high, which narrows the gap of a compound of divalent Yb or closes it. r²SCAN puts the magnetic metals Cr, Fe and Co too low in energy beside many of their compounds, so one that has been made can seem unstable, most of all where that element is among its competing phases.", "The magnetic order is undecided, since the lowest states are too close to rank with confidence.", "In its magnetic order, a distortion shifts atoms by up to 0.01 Å, which is averaged out in the structure that is given.", "Spin–orbit coupling takes the ground state's density of states at the Fermi level from 0.58 to 1.02 per eV per atom. So large a change may come from a sharp peak, and is then unreliable."]}, "run_times": {"this_property": ["Our DFT code, r²SCAN single point with density of states, with its SCF unconverged, 2 runs (16 atoms, 1,152-point k-mesh for the density of states, spin-polarised): 13 min (270 k-points) and 21 min (780 k-points) on 16 vCPUs (Intel Xeon).", "Our DFT code, r²SCAN single point with density of states, 2 runs (16 atoms, 1,152-point k-mesh for the density of states, spin-polarised): 11 min (270 k-points) and 17 min (780 k-points) on 32 vCPUs (AMD EPYC).", "Together these used 24 vCPU-hours."]}}